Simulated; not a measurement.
{"formula": "AgCu3F9", "space_group": "P2_1/m", "property": "band gap", "method": {"name": "HSE06, without phonons or spin–orbit coupling", "program": "dft", "known_error": "In our tests HSE06 left no gap in two magnets that are measured to have one of about 1 eV or more."}, "notes": ["The calculation keeps the crystal's symmetry, so it could miss a gap that needs orbitals or charges to order, or atoms to pair.", "The remaining notes are on the crystal's structure and ground state.", "A non-collinear magnetic order, of which none was calculated, may be lower.", "Without a U, r²SCAN can turn an insulating oxide or halide with moments into a metal.", "r²SCAN can give a metal moments that are too large, or that the real one lacks, and can choose the wrong order."], "caution": "The crystal's structure or ground state is in some doubt; see the notes after the results.", "values": {"band_gap_eV": 0.0}, "structure": {"cell": {"a": 5.288, "b": 7.487, "c": 7.912, "beta": 94.61}, "sites": [["Ag", "2e", 0.0322, 0.25, 0.4247], ["Cu", "2a", 0, 0, 0], ["Cu", "4f", 0.4661, 0.003, 0.6882], ["F", "2e", 0.0888, 0.25, 0.9907], ["F", "2e", 0.359, 0.25, 0.6618], ["F", "2e", 0.4408, 0.25, 0.3053], ["F", "4f", 0.1601, 0.5482, 0.7956], ["F", "4f", 0.2704, 0.5439, 0.4719], ["F", "4f", 0.3133, 0.5504, 0.1235]], "relaxed_in": "r²SCAN", "starting_structure": "a calculated one from the Alexandria database"}, "ground_state": {"method": "r²SCAN", "program": "dft", "energy_above_hull_meV_per_atom": 9, "band_gap_eV": 0.0, "magnetic_order": "ferrimagnetic", "kind_of_order_is_decided_in_this_method": false}, "notes_on_the_results": {"notes": ["Neither spin has a gap at the Fermi level in HSE06.", "The remaining notes are on the crystal's structure and ground state.", "The magnetic order is undecided, since the lowest states are too close to rank with confidence."]}, "run_times": {"this_property": ["HSE06 single point with band energies, 2 runs (26 atoms, 54 k-points, bands at 10 k-points, spin-polarised): 63 s to 1.7 min each on 32 vCPUs (AMD EPYC).", "PBEsol+U single point, 2 runs (26 atoms, 12 k-points, spin-polarised): 14 to 16 s each on 4 vCPUs (AMD EPYC).", "PBEsol+U search for the lowest filling of the orbitals (26 atoms, 12 k-points, spin-polarised, light settings): 37 s on 4 vCPUs (AMD EPYC).", "Together these used 91 vCPU-minutes."]}}